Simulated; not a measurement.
{"formula": "BaRuSbO6", "space_group": "P312", "property": "piezoelectric response", "method": {"name": "r²SCAN, from the Berry phases and stresses of strained cells, the Born charges and the vibrations at Γ, at 0 K, with those charges from Berry phases, and with the electronic permittivity in HSE06, in its magnetic order and averaged over that order's domains", "program": "dft", "known_error": "In our tests of r²SCAN on three crystals like wurtzite, d₃₃ was 2 to 20% from the measured one, and a soft crystal's coefficients, or those whose electrons' and atoms' parts largely cancel, can be much further off; none of those tests was on a magnet."}, "notes": ["Perturbation theory here doesn't take r²SCAN with spin, so the electronic permittivity, on which k² and g rest in part, is HSE06's. In our tests HSE06's electronic permittivity was 5% below the measured one in MnO, and 7 to 25% below PBEsol+U's in four oxides.", "The coefficients are the independent ones of one structural domain, in Voigt's notation, with x along a and y in the plane of a and b. e is for a held strain, and d for a free crystal. Both change sign in the inverted crystal.", "The values leave out spin–orbit coupling.", "The remaining notes are on the crystal's structure and ground state.", "The magnetic orders were compared without spin–orbit coupling, which is strong on Ru, and can change which is lowest.", "r²SCAN can choose the wrong magnetic order, or give one to a crystal that really has none."], "caution": "The crystal's structure or ground state is in some doubt; see the notes after the results.", "structure": {"cell": {"a": 5.273, "c": 5.782}, "sites": [["Ba", "1a", 0, 0, 0], ["Ru", "1d", "1/3", "2/3", 0.5], ["Sb", "1f", "2/3", "1/3", 0.5], ["O", "6l", 0.0054, 0.3849, 0.6901]], "relaxed_in": "r²SCAN", "starting_structure": "a calculated one from the Alexandria database"}, "values": {"largest_longitudinal_e_C_per_m2": 0.37, "largest_longitudinal_d_pC_per_N": 4.3, "largest_shear_d_pC_per_N": 9.1, "size_of_hydrostatic_d_pC_per_N": 0.0, "largest_longitudinal_g_mV_m_per_N": 33.0, "largest_thickness_coupling_k2_percent": 0.5, "largest_shear_thickness_coupling_k2_percent": 2.3, "largest_clamped_film_e31f_C_per_m2": 0.56, "largest_harvesting_figure_GPa": 2.4, "e_C_per_m2": {"e14": 0.0, "e22": -0.37}, "d_pC_per_N": {"d14": -3.8, "d22": -4.3}, "elastic_constants_GPa": {"C11": 202, "C12": 104, "C13": 56.1, "C33": 110, "C44": 35.0, "C15": -15.6}}, "ground_state": {"method": "r²SCAN", "program": "dft", "energy_above_hull_meV_per_atom": 26, "magnetic_order": "antiferromagnetic"}, "notes_on_the_results": {"notes": ["The longitudinal e is largest in size along the lattice's [1 −1 0], at −0.37 C/m². Of that, −0.01 comes from the electrons with the atoms held, and −0.36 from the atoms' shifts, to which the vibration at 286 cm⁻¹ (60% O and 37% Sb, by kinetic energy) gives −0.38.", "A plate's most nearly longitudinal thickness vibration has a coupling k² of up to 0.5%, with the plate's normal along the lattice's [1 −1 0]. Along it, the static permittivity with the cell held is 14.5, and the stiffness against stretching is 202 GPa. A shear thickness vibration's k² is up to 2.3%, with the normal along (x, y, z) = (−0.97, 0.00, 0.25). Its motion is along (x, y, z) = (0.00, 1.00, 0.00), with an e of 0.34 C/m² in size and a stiffness at zero field of 40.6 GPa. The static permittivity along that normal is 14.1.", "In a film that its substrate holds in the plane, the transverse coefficient e₃₁,f, which is the charge on its faces for a stretch in the plane, is up to 0.56 C/m² in size, with the film's normal along the lattice's [1 −1 0]. With that normal, e₃₁,f is +0.56 C/m² for a stretch along (x, y, z) = (0.50, 0.86, −0.06), against +0.10 for one across that. Of the +0.56, 0.00 comes from the electrons with the atoms held, and +0.56 from the atoms' shifts, to which the vibration at 286 cm⁻¹ (60% O and 37% Sb, by kinetic energy) gives +0.57. The harvesting figure e₃₁,f²/ε is up to 2.4 GPa, with the normal along the lattice's [1 −1 0], where the film's relative permittivity is 14.6.", "In size, the largest longitudinal d is 4.3 pC/N, along the lattice's [1 −1 0]. The largest voltage coefficient g of a plate with electrodes on its faces, which is d over the free crystal's permittivity, both along its normal, is 33.0 mV m/N, along the lattice's [1 −1 0]. The largest shear coefficient of any cut is 9.1 pC/N in size, with the field along (x, y, z) = (−0.98, 0.00, 0.20), and the shear in a plane that contains the field. The crystal isn't polar, so an equal pressure on all sides gives no polarisation.", "For comparison, the crystal was relaxed again and calculated wholly in PBEsol, with a U of 3.5 eV on Ru. Its volume there is 1.1% smaller. Its gap on the k-mesh is then 1.26 eV. That gives a largest longitudinal e of 0.34 C/m² and d of 4.4 pC/N. That relaxation, and any run in PBEsol with phonons or Berry phases, count in this record's times, but not in its values.", "The remaining notes are on the crystal's structure and ground state.", "A non-collinear magnetic order, of which none was calculated, is likely to be lower.", "Without a U, the gap in r²SCAN of a compound with moments on an open d shell can be several times too narrow."]}, "run_times": {"this_property": ["r²SCAN finite-difference Γ-point phonons with their ground state (18 atoms, 90 k-points, spin-polarised): 9.8 min on 16 vCPUs (Intel Xeon).", "r²SCAN single point with Berry-phase polarisation, 37 runs (18 atoms, spin-polarised): from 25 s (168 k-points) to 1.8 min (196 k-points) on 16 vCPUs (Intel Xeon), summing to 36 min.", "HSE06 single point (18 atoms, 36 k-points, spin-polarised): 74 s on 16 vCPUs (Intel Xeon).", "HSE06 DFPT permittivity and Born charges with their ground state (18 atoms, 36 k-points, further k-points of its own for the field's response, spin-polarised): 11 min on 32 vCPUs (Intel Xeon).", "PBEsol+U single point (18 atoms, 36 k-points, spin-polarised): 21 s on 4 vCPUs (AMD EPYC).", "PBEsol+U single point (18 atoms, 128 k-points, spin-polarised): 19 s on 16 vCPUs (AMD EPYC).", "PBEsol+U relaxation (18 atoms, 36 k-points, spin-polarised, 6 steps): 15 s on 16 vCPUs (AMD EPYC).", "PBEsol+U single point with band energies, 2 runs (18 atoms, 128 k-points, spin-polarised): 18 s (bands at 10 k-points) and 27 s (bands at 66 k-points) on 16 vCPUs (AMD EPYC).", "PBEsol+U DFPT Γ-point phonons, permittivity and Born charges with their ground state (18 atoms, 90 k-points, further k-points of its own for the field's response, spin-polarised): 3.1 min on 16 vCPUs (Intel Xeon).", "PBEsol+U single point with Berry-phase polarisation, 9 runs (18 atoms, 168 k-points, spin-polarised): 21 to 55 s each on 16 vCPUs (Intel Xeon), summing to 5.1 min.", "Together these used 21 vCPU-hours."]}}